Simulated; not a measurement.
{"formula": "Ba2TiSi2O8", "space_group": "P4bm", "property": "surface energy and band edges", "of": {"face": "(2 0 1)", "terminations": ["half a plane of O, with O at 1.42 Å beneath it as cut", "O, with O at 0.34 Å, half a plane of O at 0.85 Å and Si at 1.00 Å beneath it as cut"]}, "method": {"name": "r²SCAN on a slab", "program": "dft"}, "notes": ["Those differ slightly, which adds to the error of any difference between the runs, and can by itself fail a check.", "The cut isn't flat, but goes round some atoms.", "The cut breaks 17.3 Ba–O (2.66 to 3.36 Å) and 3.5 Ti–O (1.97 Å) bonds per nm², for the two new faces together.", "The slab's two sides differ, so its energy and stress are their means, and any pair of numbers is in the order of the terminations.", "The slab is bare and stoichiometric. A learned potential (PET-OMat) chose its cut.", "The remaining notes are on the crystal's structure and ground state.", "In a wide-gap oxide of Ti, V, Nb, Ta, Mo or W, the gap in r²SCAN is typically 0 to 15% below the measured edge of absorption, by our tests."], "caution": "Some of these results are doubtful; see the notes after them.", "structure": {"cell": {"a": 8.552, "c": 5.214}, "sites": [["Ba", "4c", 0.1731, 0.6731, 0], ["Ti", "2a", 0, 0, 0.4596], ["Si", "4c", 0.3719, 0.8719, 0.4831], ["O", "2a", 0, 0, 0.7833], ["O", "2b", 0.5, 0, 0.3673], ["O", "4c", 0.3736, 0.8736, 0.7884], ["O", "8d", 0.0772, 0.2073, 0.3518]], "relaxed_in": "r²SCAN", "starting_structure": "a measured one from the Crystallography Open Database", "slab": {"atoms": 156, "thickness_A": 19.8, "surface_cell": {"a": 8.55, "b": 13.49, "gamma": 90.0}}}, "values": {"mean_surface_energy_J_per_m2": null, "ionisation_energy_eV": null, "electron_affinity_eV": null}, "ground_state": {"method": "r²SCAN", "program": "dft", "energy_above_hull_meV_per_atom": 0, "magnetic_order": "none"}, "notes_on_the_results": {"notes": ["As cut, the slab has an electric field inside, from a polar cut or from charge that passes between its sides, and it wasn't relaxed. Another termination of this face needn't have one. Such a field tilts a slab's levels, and makes its energy depend on its thickness. So its figures are unreliable, and none is given as a value."], "on_the_method": {"known_error": "None applies, since it gives no value."}}, "run_times": {"this_property": ["The learned potential PET-OMat, first guess at the structure, which DFT may not use (26 atoms): 9 s on 4 vCPUs (AMD EPYC).", "The learned potential PET-OMat, screening and relaxations of candidate slabs, 6 runs: from 2.6 min (at most 128 atoms, 1 face) to 16 min (at most 128 atoms, 10 faces) on 16 vCPUs (AMD EPYC), summing to 40 min.", "r²SCAN single point, 12 runs: from 15 s (52 atoms, 6 k-points, cell with vacuum) to 16 min (130 atoms, 42 k-points, cell with vacuum) on 16 vCPUs (AMD EPYC), summing to 40 min.", "r²SCAN single point, 5 runs: from 21 s to 36 s (both of those: 26 atoms, 36 k-points) on 4 vCPUs (AMD EPYC), summing to 2.4 min.", "r²SCAN relaxation in a fixed cell, 3 runs (cell with vacuum): from 60 s (52 atoms, 8 k-points, 7 steps) to 3.4 min (104 atoms, 4 k-points, 12 steps) on 16 vCPUs (AMD EPYC), summing to 5.5 min.", "r²SCAN single point with band energies (78 atoms, 12 k-points, bands at 29 k-points, cell with vacuum): 2.5 min on 16 vCPUs (AMD EPYC).", "r²SCAN single point with band energies (26 atoms, 16 k-points, bands at 1 k-point): 16 s on 4 vCPUs (AMD EPYC).", "HSE06 single point with band energies (26 atoms, 16 k-points, bands at 5 k-points): 54 s on 16 vCPUs (AMD EPYC).", "HSE06 single point (52 atoms, 6 k-points, cell with vacuum): 11 min on 16 vCPUs (AMD EPYC).", "r²SCAN single point, 2 runs (78 atoms, cell with vacuum): 2.0 min (9 k-points) and 8.7 min (49 k-points) on 16 vCPUs (AMD EPYC).", "Together these used 29 vCPU-hours.", "These runs were for 5 cuts of its faces together."]}}